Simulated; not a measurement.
{"material": "amorphous Si₆₇Al₃₃ oxynitride with 65% N", "nominal_atomic_percent": {"Al": 13.84, "N": 37.75, "O": 20.32, "Si": 28.09}, "how_its_cells_were_made": "The learned potential PET-MAD-S 1.6 cooled 6 melts of about 100 atoms (starting temperature 3700 to 4300 K) at 81 to 95 K/ps, with its pressure corrected to DFT's, to 45% of their starting temperature, and then to 300 K in a few ps. VASP, in r²SCAN+rVV10 without spin, then relaxed each glass's atoms and volume at 0 K. Springs kept the hot anions from pairing. So fast a quench leaves more disorder than a real glass has, and the composition may really crystallise or unmix.", "cell": "Number 1 of 6. One cell's values scatter about the glass's.", "atoms_in_the_cell": {"Al": 14, "N": 38, "O": 20, "Si": 28}, "structure": {"method": "A learned potential's quench, last relaxed in r²SCAN+rVV10 by our DFT code.", "cubic_cell_side_angstrom": 10.35, "positions_angstrom": {"Al": [[8.81, 3.69, 5.63], [7.19, 9.04, 5.4], [6.78, 2.52, 3.7], [3.79, 3.6, 0.2], [0.88, 2.61, 10.2], [6.86, 3.51, 10.29], [2.66, 0.63, 9.04], [9.07, 5.48, 3.74], [9.39, 0.9, 4.65], [4.49, 7.74, 5.41], [10.25, 1.71, 7.79], [3.49, 6.33, 1.5], [7.88, 1.51, 6.7], [0.35, 10.01, 1.68]], "N": [[8.14, 7.67, 5.89], [2.65, 5.37, 10.35], [3.62, 10.22, 3.08], [5.72, 8.74, 4.25], [4.43, 7.87, 1.82], [7.07, 1.67, 0.08], [1.87, 0.09, 5.47], [6.39, 0.77, 2.96], [8.8, 2.99, 7.38], [9.81, 7.12, 3.63], [1.2, 2.53, 6.72], [4.54, 0.61, 8.39], [6.08, 6.06, 3.24], [8.46, 7.17, 10.07], [0.4, 8.08, 6.26], [4.82, 0.9, 5.38], [5.46, 3.56, 4.57], [3.86, 3.12, 6.97], [8.58, 9.59, 4.22], [3.21, 9.68, 10.3], [1.95, 5.35, 7.46], [5.91, 8.5, 9.44], [9.92, 1.46, 9.63], [7.16, 8.53, 1.83], [1.17, 9.12, 3.06], [8.06, 2.13, 4.93], [5.26, 3.66, 9.41], [2.55, 2.56, 9.25], [9.01, 0.39, 1.74], [9.38, 5.72, 7.47], [6.57, 3.26, 2.0], [9.68, 0.46, 6.49], [10.22, 5.77, 0.47], [7.56, 5.12, 5.42], [1.17, 3.55, 1.5], [0.5, 1.75, 3.93], [1.05, 7.29, 8.84], [1.85, 6.32, 2.3]], "O": [[6.69, 5.47, 0.61], [6.62, 6.44, 7.76], [4.4, 4.81, 1.64], [3.98, 6.85, 8.57], [6.2, 2.0, 7.3], [0.28, 8.31, 0.99], [8.49, 5.12, 2.17], [8.24, 9.71, 9.8], [0.43, 3.85, 8.95], [4.31, 2.14, 1.15], [2.88, 2.57, 4.52], [10.02, 4.37, 4.62], [1.34, 1.1, 1.37], [8.36, 4.34, 9.74], [2.98, 8.12, 4.79], [1.39, 10.27, 8.07], [6.96, 10.22, 6.69], [5.07, 8.54, 6.9], [4.93, 6.1, 5.64], [5.34, 10.28, 0.9]], "Si": [[0.57, 6.59, 7.31], [10.2, 7.28, 10.09], [7.88, 6.25, 6.71], [1.61, 1.8, 5.26], [7.4, 8.45, 0.03], [4.93, 2.63, 8.19], [8.57, 0.85, 0.09], [5.43, 7.47, 8.16], [0.75, 7.55, 2.62], [8.47, 5.64, 0.61], [2.4, 9.48, 4.15], [9.33, 4.24, 8.39], [7.83, 9.92, 2.64], [5.43, 0.44, 6.91], [1.28, 5.2, 1.13], [2.49, 6.22, 8.86], [1.08, 2.26, 2.49], [9.49, 8.1, 4.96], [5.86, 1.63, 1.35], [4.28, 2.67, 5.36], [0.76, 9.77, 6.65], [5.89, 7.72, 2.73], [5.09, 0.04, 3.91], [2.21, 3.54, 7.63], [6.01, 4.87, 1.99], [3.87, 9.48, 1.53], [5.94, 5.19, 4.79], [4.85, 9.83, 9.71]]}}, "density": {"method": "The volume that VASP's r²SCAN+rVV10 gave after the learned potential's quench.", "known_error": "It was 4% from the measured density (root mean square) in 45 oxide glasses and dense films.", "g_per_cm3": 3.02}, "thermal_conductivity": {"method": "Calculated by the harmonic theory of Allen and Feldman, in r²SCAN+rVV10 without spin, by our plane-wave PAW DFT code. That relaxed the cell's atoms again at its volume, to 0.003 eV/Å, and found its force constants by perturbation theory, at 500 eV and Γ. They were interpolated to 4×4×4 wavevectors, with the long-ranged forces of the Born charges. A mode's diffusivity sums its couplings to the others by the heat flux, and we gave that sum's delta function a Gaussian's standard deviation of 1.7 meV, which is four spacings of the lower half of the modes. The modes have Bose–Einstein statistics, and the structure is frozen at every temperature. Anharmonicity, the long free paths of sound waves, any electrons' heat and a film's interfaces are left out.", "known_error": "It usually reads low, and it failed its check on films. For about 55 bulk oxide glasses at room temperature, it gave a median 0.8 of the measured value, and 0.65 to 1.1 for eight in ten. About a quarter of those were measured as diffusivities, which we multiplied by our own heat capacities. For 19 oxide and nitride films the median was 0.8 too, but that range was 0.5 to 1.6, and it predicted the changes between one laboratory's films no better than assuming none. In–Zn and In–Ga–Zn oxides read 0.45 to 0.75, and no oxide of Hf or Zr could be checked. Other temperatures are nearly unchecked, and the cold values can be much lower still, as Si₃N₄'s was at 100 K.", "cautions": ["Some of these results are doubtful; see the notes after them."], "at_300_k_w_per_m_k": 1.31, "along_x_y_and_z_at_300_k_w_per_m_k": [1.27, 1.38, 1.27], "by_temperature_w_per_m_k": {"100 K": 0.487, "150 K": 0.779, "200 K": 1.01, "250 K": 1.18, "300 K": 1.31, "400 K": 1.48, "500 K": 1.58, "600 K": 1.65}, "notes_on_the_results": {"cautions": ["In this cell, halving or doubling the Gaussian changes the value at 100 K by 13%."]}}, "dielectric_response": {"method": "Perturbation theory in r²SCAN+rVV10 by our DFT code, on a shifted 2×2×2 mesh, with the ions' part from the harmonic modes at Γ. One soft mode can dominate that part in a cell.", "known_error": "These weren't themselves checked against measurements. In 356 oxide cells both constants were a median 2% above those of a method in VASP, whose static constant erred by about 25% against measured oxides. That one was 1.6 to 1.8 times too high for five of nine films with much La or Zr, and only 0.4 to 0.6 of the four highest measured constants, those of Nb₂O₅, SrTa₂O₆, LaLuO₃ and a bismuth borate.", "electronic_dielectric_constant": 3.63, "static_dielectric_constant": 9.42, "mean_born_charges_e": {"Al": 2.74, "N": -2.36, "O": -2.0, "Si": 3.26}}, "run_times": ["r²SCAN+rVV10 relaxation, perturbation theory with a field and Allen–Feldman sums in our DFT code (100 atoms): 364 s on 16 vCPUs (AMD EPYC)."]}